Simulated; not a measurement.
{"formula": "Bi4V2O11", "space_group": "P-1", "property": "point defect", "of": {"defect": "interstitial O"}, "method": {"name": "HSE06 supercell at one k-point, with the atoms held where r²SCAN left them after a search in PBEsol, and corrected for its size", "program": "VASP 6.6.1, with our DFT code for the band gap and the permittivities, and pydefect 0.10.1 for the correction"}, "notes": ["Charges from +4 to −2 were calculated, in a supercell of 68 atoms whose images lie 10.1 Å apart. There, at one mean-value k-point, away from Γ, VASP relaxed 26 defect structures with PBEsol, and then, with r²SCAN, the best at each charge that the defect held. A relaxation stops, often at its first step in the second functional, once it is predicted to gain under 4 meV more in the first or 8 meV in the second, and that gain is counted. One that runs out of steps may have up to 50 meV left. The size correction (after Kumagai and Oba) uses a static permittivity of 26 to 53 by axis.", "Each charge's spin was chosen at a k-point that splits degenerate levels, and in PBEsol unless another came close there, so a higher one may be the true one. Only its likeliest places were calculated, so a lower one may have been missed. Only the nearest neighbours are listed, so longer bonds may be left out.", "In such a compound of Bi and V, HSE06's gap may be too wide as well as too narrow, and the levels' depths err with it."], "caution": "Some of these results are doubtful; see the notes after them.", "structure": {"cell": {"a": 5.675, "b": 5.665, "c": 8.167, "alpha": 72.41, "beta": 86.84, "gamma": 85.68}, "sites": [["Bi", "2i", 0.2508, 0.4685, 0.6642], ["Bi", "2i", 0.2617, 0.085, 0.346], ["V", "2i", 0.2283, 0.7528, 0.0264], ["O", "1a", 0, 0, 0], ["O", "2i", 0.0168, 0.7629, 0.4939], ["O", "2i", 0.1142, 0.4876, 0.1516], ["O", "2i", 0.3386, 0.7291, 0.8324], ["O", "2i", 0.4376, 0.8053, 0.1438], ["O", "2i", 0.4877, 0.2574, 0.4879]], "relaxed_in": "r²SCAN", "starting_structure": "a calculated one from the Alexandria database"}, "values": {"host_band_gap_eV": 3.3, "stable_charges": null, "transition_levels": [{"charges": "+4/+3", "above_valence_band_eV": null, "below_conduction_band_eV": null}, {"charges": "+3/+1", "above_valence_band_eV": null, "below_conduction_band_eV": null}, {"charges": "+1/0", "above_valence_band_eV": 0.92, "below_conduction_band_eV": 2.38}, {"charges": "0/-2", "above_valence_band_eV": 1.16, "below_conduction_band_eV": 2.15}]}, "ground_state": {"method": "r²SCAN", "program": "our DFT code", "energy_above_hull_meV_per_atom": 11, "magnetic_order": "none"}, "notes_on_the_results": {"notes": ["VASP then ran HSE06 on eight of the defect's structures and on the perfect cell, with the atoms held. Those are the states that were stable in r²SCAN or might become so, and the hybrid hasn't tested any other charge. The valence-band top is the perfect cell's highest level, moved by r²SCAN's step from its k-point to the true top, and the gap of 3.3 eV is HSE06's by our DFT code. These values leave out spin–orbit coupling, which narrows the ground state's gap by 0.08 eV.", "The study in r²SCAN has these doubts. At a charge of +4, but for the move of the valence-band top to HSE06's, holes are bound hardly more deeply than in the perfect crystal, if at all, and may lie on the host. So that charge isn't counted. Whether a charge more positive than +2 is stable isn't known, since that turns on an energy that this method can't give. The hybrid ran only on its structures, so a level beside a charge of +4 isn't settled here either.", "At a charge of +2 it was run only without spin, between two states that have spin. So a lower state there may have been missed, and the level that skips it isn't settled.", "As the Fermi level rises through the gap, the defect's charge seems to go from +4 to +3, then +1, then 0, then −2. (+4/+3) isn't settled, and came out 0.53 eV above the valence-band top and 2.77 eV below the conduction-band bottom. (+3/+1) isn't settled, and came out 0.87 eV above the valence-band top and 2.43 eV below the conduction-band bottom. It takes more than one electron at once, but there the charge +2 lies 0.00 eV higher, so near that a negative U isn't shown. (+1/0) lies 0.92 eV above the valence-band top and 2.38 eV below the conduction-band bottom. (0/−2) lies 1.16 eV above the valence-band top and 2.15 eV below the conduction-band bottom. It takes more than one electron at once (negative U), and there the charge −1 lies 0.38 eV higher.", "Counting from the valence-band top, the study from r²SCAN's energies, in the same gap, has (+4/+2) at 0.77 eV; (+2/+1) at 0.95 eV; (+1/−2) at 0.97 eV. Not all of that study's levels are settled.", "At a charge of −2, it has 2 V at 1.96 to 2.04 Å and 1 O at 2.34 Å, and one O atom has moved 1.2 Å away from it. At a charge of 0, it has 1 O at 1.48 Å. At a charge of +1, with one unpaired electron and 60% of the atoms' spin on two O, it has 1 O at 1.39 Å. At a charge of +3, with one unpaired electron and 80% of the atoms' spin on two O, it has 1 O at 1.32 Å. At a charge of +4, it has 1 O at 1.42 Å.", "At a charge of +1, HSE06 leaves a force of 1.4 eV/Å, net of any in the perfect cell, on an atom, so that state might gain up to some tenths of an eV by relaxing.", "In r²SCAN another spin lay about as low at a charge of +4. The hybrid wasn't run with that spin, so such a charge may be more stable than it seems here.", "The remaining notes are on the crystal's structure and ground state.", "Such an estimate is often off by about 10 meV per atom. The estimate rests on a structure that a learned potential relaxed, and DFT didn't.", "Another structure of this formula, one from the Materials Project in space group P2_1/c, lies 5 meV per atom below the crystal.", "Without spin–orbit coupling, a wide gap in r²SCAN of an oxide of Bi is typically within about 10% of the measured edge of absorption."], "on_the_method": {"known_error": "This sort of defect wasn't checked systematically, but donors' levels deeper than 0.1 eV were 0.3 eV from measured ones on average, and anion vacancies' 0.5 eV."}}, "run_times": {"this_property": ["Our DFT code, r²SCAN single point (17 atoms, 48 k-points): 12 s on 4 vCPUs (AMD EPYC).", "Our DFT code, HSE06 single point with band energies (17 atoms, 48 k-points, bands at 2 k-points): 2.3 min on 16 vCPUs (AMD EPYC).", "Our DFT code, r²SCAN single point with band energies (17 atoms, 80 k-points, bands at 4 k-points): 10 s on 16 vCPUs (AMD EPYC).", "Our DFT code, r²SCAN DFPT Γ-point phonons, permittivity and Born charges with their ground state (17 atoms, 72 k-points, further k-points of its own for the field's response): 67 s on 16 vCPUs (AMD EPYC).", "Our DFT code, r²SCAN DFPT Γ-point phonons with their ground state (17 atoms, 280 k-points): 4.5 min on 16 vCPUs (AMD EPYC).", "pydefect, finite-size charge corrections, 45 runs: 2 to 5 s each on 4 vCPUs (AMD EPYC), summing to 1.9 min.", "Its runs, timed or not, include those on the perfect crystal, and the semilocal search for the defect's structures."]}}